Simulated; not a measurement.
{"formula": "BiI3", "space_group": "R-3", "property": "relaxed structure and ground state", "method": {"name": "BEEF-vdW", "program": "VASP 6.6.1", "in_general": "The crystal is relaxed with density functional theory in VASP, a plane-wave PAW code, using BEEF-vdW, a nonlocal van der Waals functional that was trained on molecules, solids and surfaces, with spin. DFT starts from a learned potential's guess (PET-MAD or PET-OMat) where that lies near the starting structure, and from the starting structure too where the guess goes far. A few collinear magnetic orders are tried wherever a moment survives, and the relaxation keeps the starting symmetry unless such an order lowers it. All this is at 0 K, for perfectly ordered crystals, without zero-point energy, spin–orbit coupling or a Hubbard U. VASP gives the energies, forces and stresses, and our own optimiser moves the atoms and the cell, with the stress corrected for the finite cutoff.", "caveats": ["Spin–orbit coupling, which is left out, may narrow this gap. In our tests on 266 insulators with bismuth, pooled over methods from PBE and r²SCAN to hybrids and G₀W₀, it took 0.45 eV off the gap in the median, and up to 1.7."]}, "values": {"volume_Å3_per_atom": 49.69, "density_g_per_cm3": 4.93, "formation_energy_eV_per_atom": -0.493, "band_gap_eV": 2.44, "least_direct_gap_eV": 2.53, "magnetic_order": "none"}, "structure": {"cell": {"a": 7.839, "c": 22.41}, "sites": [["Bi", "6c", 0, 0, 0.1668], ["I", "18f", 0.0137, 0.3348, 0.9149]], "relaxed_in": "BEEF-vdW", "starting_structure": "a measured one from the Crystallography Open Database", "before_relaxation": {"space_group": "R-3", "cell": {"a": 7.516, "c": 20.718}, "sites": [["Bi", "6c", 0, 0, 0.1667], ["I", "18f", 0.002, 0.3415, 0.9195]]}}, "measured": ["Measured at an unlisted temperature: a = 7.516 Å and c = 20.718 Å (Zeitschrift für Kristallographie 123, 67, 1966; COD 8104287). The relaxed volume is 17.7% larger. In the measured cell, the relaxed fractional coordinates put every atom within 0.16 Å of its measured place."], "notes_on_the_results": {"notes": ["Relaxed BiI₃: space group R-3, 8 atoms in the primitive cell, 49.69 Å³ per atom, 4.93 g/cm³", "Neighbours: Bi has 6 I (3 at 3.14 and 3 at 3.16 Å) [BiI₆ octahedron]. I has 2 Bi at 3.14 and 3.16 Å (92° apart).", "The strongest bonds, judged by their lengths, form layers, and the shortest contact between those is I–I at 4.60 Å.", "Formation energy: −0.493 eV per atom, from rhombohedral Bi (space group R-3m) and solid I₂ (space group Cmce).", "Magnetism: no moments survive from a start with parallel spins.", "Band gap (BEEF-vdW): 2.44 eV, indirect, from a point near k = (0.04, 0.26, 0.33) to the zone-boundary point k = (0, 0, 1.5). The least direct gap is 2.53 eV, at a point near k = (0, 0, 1). Spin–orbit coupling, which is left out, may narrow this gap. In our tests on 266 insulators with bismuth, pooled over methods from PBE and r²SCAN to hybrids and G₀W₀, it took 0.45 eV off the gap in the median, and up to 1.7. Here k is in the reciprocal axes of the conventional cell."]}, "run_times": {"this_calculation": ["VASP, BEEF-vdW single point (8 atoms, 16 k-points, spin-polarised, light settings): 38 s on 16 vCPUs (AMD EPYC).", "The learned potential PET-OMat, finite-difference Hessian to precondition DFT's relaxation, 2 runs (8 atoms): 10 to 14 s each on 4 vCPUs (Intel Xeon).", "VASP, BEEF-vdW relaxation, 2 runs (8 atoms): 1.8 min (16 k-points, 4 steps) and 4.0 min (4×4×4 k-mesh, 3 steps) on 16 vCPUs (AMD EPYC).", "VASP, BEEF-vdW single point with band energies (8 atoms, 25 k-points, bands at 108 k-points): 3.6 min on 16 vCPUs (AMD EPYC).", "Together these used 2.7 vCPU-hours."]}}